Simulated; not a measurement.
{"formula": "ZrAuZn", "space_group": "P-62m", "property": "optical response and colour of a metal", "method": {"name": "r²SCAN", "program": "dft", "known_error": "In our tests on 21 metals, its reflectance near 633 nm missed the measured one by 4 percentage points in the median, but by 19 to 28 in copper, TiN and AuAl₂, and in an earlier test by 38 in VN."}, "notes": ["The spectrum is that of independent particles, without local fields or spin–orbit coupling. The free electrons' damping isn't calculated, but taken as 0.1 eV. The transitions between bands are smeared by 0.1 eV, and their lifetimes, which would smooth peaks and dips, are left out.", "A reflectance is a flat surface's at normal incidence, and the colour is that of its mirror reflection in daylight. They and ε are means over polarisations. The film is free-standing and has that mean ε, and the sunlight is AM1.5G. The sphere is far smaller than the wavelength, and a value for a range is a mean over photon energy.", "The lowest plasmon is taken as the first energy at which ε₁ rises through zero with an ε₂ under 2, or under 5 if that zero is sharp. The strongest peak of energy loss can lie far higher. Over 8 eV ε₁ often grazes zero, so the plasmon can be many eV wide, and another zero could have counted. Its energy hasn't been tested against measurement."], "caution": "Some of these results are doubtful; see the notes after them.", "structure": {"cell": {"a": 7.263, "c": 3.58}, "sites": [["Zr", "3f", 0.3952, 0, 0], ["Au", "1a", 0, 0, 0], ["Au", "2d", "1/3", "2/3", 0.5], ["Zn", "3g", 0.7311, 0, 0.5]], "relaxed_in": "r²SCAN", "starting_structure": "a calculated one from the Open Quantum Materials Database"}, "values": {"unscreened_plasma_energy_of_free_electrons_eV": 2.74, "least_unscreened_plasma_energy_over_polarisations_eV": 0.86, "polarisation_of_plasmon_and_onset": "along c", "lowest_plasmon_eV": 13.25, "interband_onset_eV": null, "reflectance_percent": {"450 nm": 50, "550 nm": 57, "633 nm": 59, "650 nm": 59}, "permittivity_at_633_nm": {"ε1": 0.79, "ε2": 29}, "interband_ε2": {"0.5 eV": 48, "0.75 eV": 24, "1 eV": 24, "1.25 eV": 31, "1.5 eV": 32, "2 eV": 29, "3 eV": 14, "5 eV": 9.3}, "colour_CIELAB": {"L*": 81, "a*": -1, "b*": 7, "C*": 7}, "sunlight_absorbed_by_an_opaque_piece_percent": 44, "daylight_through_a_10_nm_film_percent": 19, "width_of_hyperbolic_range_eV": 0.16, "absorption_of_a_small_sphere_in_water_um2_per_um3": {"400 to 700 nm": 14, "700 to 1350 nm": 3.6}, "mean_interband_ε2_from_800_to_2500_nm": 30}, "ground_state": {"method": "r²SCAN", "program": "dft", "energy_above_hull_meV_per_atom": 9, "magnetic_order": "none"}, "notes_on_the_results": {"notes": ["The free electrons' plasma energy is 2.74 eV (0.9 across c and 4.6 along c). The plasmon is given for light polarised along c, where the crystal conducts best. That polarisation's ε₁ first rises through zero at 0.82 eV, but with an ε₂ of 20 that is too damped to count as a plasmon. The lowest zero that is sharp, or has little loss, is the plasmon at 13.25 eV.", "Up to 8 eV, the mean ε₂ of the transitions between bands has local peaks of 48 at 0.5 eV and 32 at 1.7 eV. For light polarised along c, the ε₂ of the transitions between bands is already over 1 at 0.3 eV, the lowest energy that is looked at, so no onset is given. A clear window, in which it stays under 1 just above the plasmon, is looked for only where the plasmon lies under 5 eV.", "At 633 nm, by axis, ε is −1.3 + 33i across c and 4.9 + 23i along c. Depending on the polarisation, it reflects 62% across c and 53% along c, a contrast of 9 points.", "The absorption of a small sphere of it in water has no strong, clear peak between 0.5 and 5 eV, but rises to 49 μm² per μm³ by 5 eV. The sphere's plasmon needs ε₁ near −3.5 and a small ε₂.", "From 0.3 eV, the lowest energy that is looked at, to 0.46 eV the crystal is hyperbolic: ε₁ is negative for one polarisation and positive for another, and in both larger in size than ε₂. The loss matters least at 0.30 eV, where ε is 71 + 25i across c and −167 + 89i along c. Its upper end is set by the positive ε₁, and just beyond it ε is 55 + 59i across c.", "r²SCAN puts the filled d bands of Au too high, so any transitions from them begin too low, in a true metal by some tenths of an eV. Its free electrons move almost only along one direction. Such a metal often opens a gap by a Peierls distortion, which needs a larger cell or less symmetry than the relaxation allows.", "The remaining notes are on the crystal's structure and ground state.", "The crystal lies 9 meV per atom above another structure of this formula, one from Alexandria in space group P6_3/mmc."]}, "run_times": {"this_property": ["r²SCAN single point with independent-particle optics (9 atoms, 432 k-points, 130 bands, k·p interpolation between the k-points): 2.6 min on 4 vCPUs (Intel Xeon)."]}}